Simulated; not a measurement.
{"step": "AlH3Cl* → AlH2Cl* + H*", "face": "Ru(0001)", "about": "Part of a network of reactions for the thermal atomic layer deposition of Ru on itself. The slab was cut from the crystal at rev-vdW-DF2's lattice (a = 2.711, c = 4.276 Å), and is 6.4 Å thick, with its lowest 50% of atoms held. In rev-vdW-DF2's tests of this slab with Cl, CO and an adatom, a finer k-mesh than the energies' moved an energy of adsorption by up to 0.01 eV (0.5%), a wider cell (where the site was the same) by 0.01 eV (0.6%), and more held layers by 0.07 eV (3.3%), where the percentages are of those energies' mean size.", "method": "Plane-wave PAW DFT in our DFT code. rev-vdW-DF2 made the structures and vibrations, from starts that learned potentials proposed, and r²SCAN+rVV10, optB88-vdW and RPBE are single points on those structures. optB88-vdW is close kin to rev-vdW-DF2, so their agreement shows little, and RPBE has no dispersion, so it binds large fragments too weakly. A star marks what is adsorbed. Each fragment is alone in its cell on a clean face, where a film that grows is crowded and rough. Energies are electronic, with no zero-point energy unless they say so. The slab is Ru64, with its lowest 32 atoms held, in a cell of 1.02 nm² by 22.5 Å, with a dipole correction. Its k-mesh is 2×2 shifted for structures and 3×3 shifted for energies, which are extrapolated from a Gaussian smearing of 0.2 eV. Each energy had a search for lower electronic states. rev-vdW-DF2's also tested for a magnet, and the other methods have spin only where it found one. Wavenumbers are with the slab held still, so by the reduced mass the stretch of a bond to one of its atoms is too low, by up to about half where that atom is much the lighter. Reactants and products are each at their lowest found, and apart, from runs that aren't among those timed here. Atoms count as bonded within 1.22 times the sum of their covalent radii plus 0.1 Å, and hollows of different stacking aren't told apart.", "search": "The learned potential PET-MAD began 18 scans and 40 guesses with the bonds half made, and refined the lowest, which it also tried at 24 other places. Another learned potential climbed from 32 copies of the lowest tops. DFT tried 2 of the lowest paths, and a lower one may exist. Moves between sites and conformers are taken to be faster than the step. One calculator jumped between all these structures, which is the likely cause of any warning on its trajectory's energy.", "known_errors": ["Against 15 barriers of small molecules on Ru, Rh, Ir and NiAl, derived from measurements (three are those of functionals that match molecular beams, one of them RPBE), the mean absolute error was 0.41 eV (46% of the mean size) in rev-vdW-DF2, 0.50 (55%) in r²SCAN+rVV10, 0.35 (39%) in optB88-vdW and 0.16 (18%) in RPBE. On average rev-vdW-DF2 put the 7 from the gas 0.56 eV (77%) too low, the 5 splittings on the surface 0.29 eV (31%) too low and the 3 recombinations 0.28 eV (22%) too high. In rev-vdW-DF2, 29 differences between them of over 0.2 eV (0.87 on average) were 58% off, and 86% had the right sign. So rev-vdW-DF2 missed our pass mark (0.2 eV and 25%, with differences under 50% off and 85% right in sign). RPBE met it. Trends between faces are barely tested. No measured case had a halogen, a precursor or a large ligand, or was on Mo or a silicide.", "In all 26 whole reactions that were checked against tabulated enthalpies (of metal halides, carbonyls and RuO₄), all four methods put the way from the gaseous precursor to the film too far uphill, by a mean 1.6 to 1.9 eV a molecule (47% to 57% of the mean size). Their spread doesn't show this error, and how it's shared among the steps is unknown.", "A random 162 steps were searched again on PET-MAD alone, about three times as hard and from another seed. In rev-vdW-DF2 its top was over 0.1 eV lower (about 14% of a typical barrier) in 24, and that much higher in 11. Only 10 of the lower ones were converged saddles that lead to the products, and those were at most 0.5 eV lower.", "As a test of the program alone, VASP made r²SCAN+rVV10 single points on the same structures for 1099 steps of smaller fragments without spin. Its barriers differed from our DFT code's by a mean 0.004 eV (0.6% of their mean size), and by at most 0.03."], "outcome": "The top is a saddle that was converged on DFT's forces, with a negative curvature along its mode. DFT relaxations from its two sides gave the structures before and after it. Those could stop at 0.05 eV/Å, so either may be a shelf and no true minimum.", "top_above_the_reactants_eV": {"rev-vdW-DF2": 0.08, "r²SCAN+rVV10": 0.09, "optB88-vdW": 0.09, "RPBE": 0.09, "range": "0.01 eV, of values near zero (0.01 eV without RPBE)"}, "reaction_energy_eV": {"rev-vdW-DF2": -0.01, "r²SCAN+rVV10": 0.01, "optB88-vdW": 0.01, "RPBE": 0.01, "range": "0.02 eV, of values near zero (0.02 eV without RPBE)", "signs": "too near zero to tell"}, "rates": {"about": "By transition-state theory, at kT/h over the highest in free energy of the top and the two sides, with no tunnelling, diffusion or count of equivalent paths. Where two fragments meet, a constant is per site, and is to be multiplied by both coverages. The adsorbate's atoms vibrate harmonically on a rigid slab, with imaginary modes and those under 50 cm⁻¹ raised to that, which understates the entropy of what is loosely bound.", "°C": [200, 300, 400], "forward": {"rev-vdW-DF2_zero_point_change_to_the_top_eV": -0.06, "rev-vdW-DF2_prefactor_over_the_top_at_300_°C_per_s": "2.4e+13", "log10_rate_constant_per_s": {"rev-vdW-DF2": [13.0, 13.1, 13.1], "r²SCAN+rVV10": [13.0, 13.1, 13.1], "optB88-vdW": [13.0, 13.1, 13.1], "RPBE": [13.0, 13.1, 13.1], "range": [0.0, 0.0, 0.0], "range_without_RPBE": [0.0, 0.0, 0.0]}}, "backward": {"rev-vdW-DF2_zero_point_change_to_the_top_eV": -0.04, "rev-vdW-DF2_prefactor_over_the_top_at_300_°C_per_s": "2.6e+13", "log10_rate_constant_per_s": {"rev-vdW-DF2": [12.7, 12.8, 12.9], "r²SCAN+rVV10": [12.9, 13.0, 13.1], "optB88-vdW": [12.9, 13.1, 13.1], "RPBE": [12.9, 13.1, 13.1], "range": [0.2, 0.3, 0.2], "range_without_RPBE": [0.2, 0.3, 0.2]}}}, "in_rev-vdW-DF2": {"apart": {"AlH3Cl*": "Al to 3 Ru; H to 1 Ru (×3)", "AlH2Cl*": "Al to 3 Ru; H to 1 Ru (×2)", "H*": "H to 3 Ru"}, "along_the_path": {"before": {"eV_against_the_top_on_the_structures_mesh": -0.08, "parting_Al1–H3_Å": 1.9, "bonded": "Al to 3 Ru; H to 1 Ru (×3)"}, "top": {"eV_against_the_top_on_the_structures_mesh": 0.0, "parting_Al1–H3_Å": 2.49, "bonded": "Al to 3 Ru; H to 1 Ru (×3)"}, "after": {"eV_against_the_top_on_the_structures_mesh": -0.1, "parting_Al1–H3_Å": 3.2, "bonded": "Al to 3 Ru; H to 3 Ru; H to 1 Ru (×2)"}}, "at_the_top": {"bonds_to_the_slab_Å": {"Al1–Ru(s)": [2.5, 2.54, 2.54], "H3–Ru(s)": [1.67], "H4–Ru(s)": [1.68], "H5–Ru(s)": [1.69]}, "own_bonds_Å": {"Al1–Cl2": 2.1, "Al1–H4": 1.91, "Al1–H5": 1.91}, "bader_charge_e": 0.35, "bader_charges_e": {"Al1": 2.1, "Cl2": -0.79, "H3": -0.19, "H4": -0.38, "H5": -0.38}, "work_function_eV": {"clean": 5.3, "with_it": 5.63}, "d_band_centre_of_the_bonded_atoms_when_clean_eV": -1.46, "largest_move_of_a_slab_atom_Å": 0.1, "wavenumbers_cm-1": "438i 54 57 108 179 194 210 354 361 561 766 784 1702 1710 1737", "structure_Å": "Al1 0.00 0.00 1.97; Cl2 -0.17 -0.10 4.07; H3 -2.16 -1.13 1.47; H4 1.71 -0.81 1.71; H5 0.15 1.89 1.72; Ru(s) -1.37 -0.79 0.04; Ru(s) 1.47 -0.77 0.05; Ru(s) 0.06 1.66 0.05"}}, "run_times": ["a search for a fragment's poses with the learned potential PET-MAD (69 atoms): 121 s on 16 vCPUs (AMD EPYC).", "a search for a step's saddles with the learned potential PET-MAD (69 atoms): 288 s on 16 vCPUs (AMD EPYC).", "rev-vdW-DF2 search for a saddle and its ends in our DFT code, with the learned potential PET-MAD choosing the steps (69 atoms): 364 s on 16 vCPUs (AMD EPYC).", "rev-vdW-DF2 relaxation of a slab in our DFT code (64 atoms): 29 s on 16 vCPUs (AMD EPYC).", "rev-vdW-DF2 single point on a slab in our DFT code, with a search for lower electronic states, 3 runs (64 to 69 atoms): 16 to 310 s each on 16 vCPUs (AMD EPYC).", "r²SCAN+rVV10 single point on a slab in our DFT code, with a search for lower electronic states, 2 runs (64 to 69 atoms): 130 to 144 s each on 16 vCPUs (AMD EPYC).", "optB88-vdW single point on a slab in our DFT code, with a search for lower electronic states, 2 runs (64 to 69 atoms): 32 to 54 s each on 16 vCPUs (AMD EPYC).", "RPBE single point on a slab in our DFT code, with a search for lower electronic states, 2 runs (64 to 69 atoms): 24 to 40 s each on 16 vCPUs (AMD EPYC).", "searches for saddles and their ends with a learned potential, and not DFT (69 atoms): 16 s on one shared H100.", "rev-vdW-DF2 force constants of an adsorbate by finite differences in our DFT code (69 atoms): 396 s on 16 vCPUs (AMD EPYC)."]}